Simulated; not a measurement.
{"formula": "CaCuO2", "space_group": "Cmcm", "property": "lattice thermal conductivity", "of": {"temperature_K": 600}, "method": {"name": "the phonons' Boltzmann equation with three-phonon, four-phonon and isotope scattering but none by spins, and wave-like tunnelling between branches, on forces from r²SCAN", "program": "The DFT code, phono3py 4.13 and FourPhonon 1.3, with our own scripts for the force constants", "known_error": "In our test of r²SCAN near 300 K on 7 crystals with such strongly damped phonons, it was typically a factor of 1.4 from the measured value, and mostly too low. None of those was a metal or a magnet, or held hydrogen."}, "notes": ["The crystal is taken as perfectly ordered, and any mixing of its elements on one kind of site, as in a solid solution, would usually lower the conductivity, and greatly if their masses differ widely.", "The conductivity is a mean over directions, for the perfect lattice as it is at 0 K, whether or not that survives to this temperature.", "The force constants were fitted to the forces in 68 randomly displaced supercells, with Born charges found by perturbation theory with PBEsol+U, on the crystal as relaxed in that, with a U of 7 eV on Cu.", "The strongest bonds set the cubic forces' share, which says little of a loosely held atom.", "The carriers' medians are weighted by the heat that each mode carries, and that of the free path needn't be the product of the other two. These medians follow whichever modes still carry the heat, so more scattering can raise them.", "The carriers' speed along a direction is only its part that way, and the figures that name no direction are of the mean.", "Branches are counted from the lowest at each wavevector.", "The phonons' mesh has 1,326 wavevectors, and a listed mode's share of the heat is that of all its equivalent wavevectors together. The modes nearest Γ also stand for the longer waves that the mesh misses, so their shares, and those of the lowest frequencies, depend on the mesh. The four-phonon rates are sampled at random, so the lifetime and share of a mode that is scattered mostly that way can be far off.", "Tunnelling between branches is in the conductivity, and is left out of the shares of the heat and of the medians.", "An element's sites are numbered in the order in which the structure lists them.", "The heat capacity and the diffusivity too are the vibrations' alone.", "Wavevectors q are in the reciprocal axes of the conventional cell. After ≡ comes the shortest equivalent one.", "The remaining notes are on the crystal's structure and ground state.", "r²SCAN can choose the wrong magnetic order, or give one to a crystal that really has none."], "caution": "Some of these results are doubtful; see the notes after them.", "structure": {"cell": {"a": 3.304, "b": 15.786, "c": 3.823}, "sites": [["Ca", "4c", 0, 0.1718, 0.25], ["Cu", "4c", 0, 0.4374, 0.25], ["O", "4c", 0, 0.3168, 0.25], ["O", "4c", 0, 0.5591, 0.25]], "relaxed_in": "r²SCAN", "starting_structure": "a calculated one from the Alexandria database"}, "values": {"conductivity_W_per_m_K": 3.7, "conductivity_by_axis_W_per_m_K": {"a": 2.5, "b": 3.5, "c": 5.2}, "isotopically_pure_conductivity_W_per_m_K": 3.7, "conductivity_in_100_nm_grains_W_per_m_K": 3.1, "conductivity_by_axis_within_one_100_nm_grain_W_per_m_K": {"a": 2.3, "b": 2.8, "c": 4.3}, "frequency_below_which_heat_is_carried_in_100_nm_grains_cm-1": {"50%": 108, "90%": 307}, "percent_of_heat_by_the_lowest_three_branches_in_100_nm_grains": 58, "lattice_thermal_diffusivity_mm2_per_s": 1.2, "isochoric_heat_capacity_MJ_per_m3_K": 3.15, "heat_carriers": {"median_free_path_nm": 7.8, "median_speed_km_per_s": 3.8, "median_lifetime_ps": 2.0, "percent_of_heat_capacity_that_carries_half_the_heat": 1.2}, "heat_carriers_along_the_best_direction": {"median_speed_km_per_s": 3.6, "median_lifetime_ps": 1.7, "percent_of_heat_capacity_that_carries_half_the_heat": 0.84}, "heat_carriers_along_the_worst_direction": {"median_speed_km_per_s": 2.3, "median_lifetime_ps": 1.6, "percent_of_heat_capacity_that_carries_half_the_heat": 1.6}, "frequency_below_which_heat_is_carried_cm-1": {"50%": 89, "90%": 283}, "percent_of_heat_by_frequency_cm-1": {"0 to 50": 23, "50 to 100": 32, "100 to 150": 17, "150 to 200": 8, "200 to 250": 6, "250 to 300": 5, "300 to 350": 2, "350 to 400": 1, "400 to 450": 0, "450 to 500": 2, "over 500": 4}, "percent_of_heat_by_branch": {"1": 16, "2": 28, "3": 20, "4": 9, "5": 2, "6": 2, "7 to 24": 22}, "modes_that_carry_the_most_heat": [{"branch": 2, "at": "q = (0, 0, 1/13)", "equivalent_wavevectors": 2, "frequency_cm-1": 31, "speed_km_per_s": 4.7, "lifetime_ps": 55, "percent_of_heat": 4.6}, {"branch": 2, "at": "q = (0, 1/3, 0)", "equivalent_wavevectors": 2, "frequency_cm-1": 34, "speed_km_per_s": 4.8, "lifetime_ps": 47, "percent_of_heat": 4.5}, {"branch": 1, "at": "q = (1/17, 0, 1/13)", "equivalent_wavevectors": 4, "frequency_cm-1": 34, "speed_km_per_s": 4.4, "lifetime_ps": 21, "percent_of_heat": 2.5}, {"branch": 3, "at": "q = (1/17, 1/3, 1/13)", "equivalent_wavevectors": 8, "frequency_cm-1": 82, "speed_km_per_s": 7.6, "lifetime_ps": 3.6, "percent_of_heat": 2.4}, {"branch": 3, "at": "q = (0, 1/3, 1/13)", "equivalent_wavevectors": 4, "frequency_cm-1": 81, "speed_km_per_s": 8.1, "lifetime_ps": 5.2, "percent_of_heat": 2.2}, {"branch": 3, "at": "q = (1/17, 1/3, 0)", "equivalent_wavevectors": 4, "frequency_cm-1": 60, "speed_km_per_s": 7.4, "lifetime_ps": 4.6, "percent_of_heat": 1.6}, {"branch": 3, "at": "q = (0, 1/3, 0)", "equivalent_wavevectors": 2, "frequency_cm-1": 57, "speed_km_per_s": 8.0, "lifetime_ps": 5.5, "percent_of_heat": 1.4}, {"branch": 3, "at": "q = (1/17, 0, 0)", "equivalent_wavevectors": 2, "frequency_cm-1": 32, "speed_km_per_s": 5.2, "lifetime_ps": 16, "percent_of_heat": 1.4}], "heat_capacity_weighted_anharmonic_linewidth_percent_of_frequency": 6.6, "cubic_forces_at_classical_thermal_displacements_percent_of_harmonic": 25, "four_phonon_percent_of_heat_carrying_phonons_scattering": 15, "tunnelling_percent_of_conductivity": 15}, "ground_state": {"method": "r²SCAN", "program": "dft", "energy_above_hull_meV_per_atom": 19, "magnetic_order": "antiferromagnetic"}, "notes_on_the_results": {"notes": ["The forces are those of the antiferromagnetic state that was calculated, at 0 K. Its spins then have less symmetry than the crystal, so the fit averages the force constants over their domains, and misses the harmonic forces by 2.2%. Heat that the spins carry is left out, and so is their scattering of phonons. That scattering would lower the lattice's part, above all where the spins are disordered. In our test at 300 K, MnF₂, MnO and MnTe, and NiO and Fe₂O₃ with a U, came out at 0.7 to 1.4 times their measured conductivities, but Cr₂O₃ at 3.4 times.", "The conductivity would be 19% higher without four-phonon scattering, and 1% lower in the relaxation-time approximation.", "Our own correction for the longest sound waves, which phono3py's mesh samples poorly, gives 10% of the conductivity.", "The grains' walls are taken to scatter every phonon. The conductivity in grains includes 0.57 W/(m K) of tunnelling, which was calculated again with the walls' scattering added to the modes' widths. The values by axis within one grain include tunnelling.", "Tunnelling isn't calculated again for the mean values without four-phonon scattering and with one isotope of each element, but is held at 0.57 W/(m K).", "By the fitted force constants, the lowest optical mode at Γ is 97 cm⁻¹, moving the atoms mostly along a, with 59% of its kinetic energy on Cu, 21% on Ca and 20% on O (11% on O1); and the lowest mode of the waves that double the cell, at the zone-boundary point q = (1, 0, 0) ≡ (0, 1, 0), is 36 cm⁻¹, moving the atoms mostly along a, with 35% of its kinetic energy on Cu, 33% on Ca and 32% on O (26% on O1). Under 40 cm⁻¹ the fit can be off by tens of cm⁻¹, and can hide a weak instability. A mode can be low because its atoms are heavy, so these shares needn't show which atom is held most loosely.", "At 600 K its phonons are strongly damped. Heat then also shifts their frequencies, which is left out, and can change the value by a third or more.", "A separate calculation of its harmonic spectrum, by frozen waves, found no imaginary mode at its own wavevectors.", "The remaining notes are on the crystal's structure and ground state.", "Another structure of this formula, one from the Materials Project in space group P4/mmm, lies 11 meV per atom below the crystal.", "Without a U, the gap in r²SCAN of a compound with moments on an open d shell can be several times too narrow."]}, "run_times": {"this_property": ["Drawing of randomly displaced supercells: 1 s on 4 vCPUs (AMD EPYC).", "r²SCAN single point, 72 runs (spin-polarised): from 15 s (48 atoms, 12 k-points) to 1.8 min (80 atoms, 18 k-points) on 16 vCPUs (AMD EPYC), summing to 47 min.", "PBEsol+U single point, 4 runs (16 atoms, spin-polarised): from 8 s (32 k-points, light settings) to 16 s (60 k-points) on 4 vCPUs (AMD EPYC), summing to 48 s.", "PBEsol+U single point (16 atoms, 216 k-points, spin-polarised): 18 s on 16 vCPUs (AMD EPYC).", "PBEsol+U search for the lowest filling of the orbitals, 2 runs (16 atoms, spin-polarised, light settings): 6 s (18 k-points) and 9 s (12 k-points) on 4 vCPUs (AMD EPYC).", "PBEsol+U relaxation (16 atoms, 60 k-points, spin-polarised, 5 steps): 15 s on 16 vCPUs (AMD EPYC).", "PBEsol+U single point with band energies, 3 runs (16 atoms, 216 k-points, spin-polarised): from 18 s (bands at 15 k-points) to 39 s (bands at 172 k-points) on 16 vCPUs (AMD EPYC), summing to 78 s.", "PBEsol+U DFPT permittivity and Born charges with their ground state (16 atoms, 90 k-points, 480-point k-mesh for the field's response in a reduced basis, spin-polarised): 6.0 min on 32 vCPUs (AMD EPYC).", "phono3py and FourPhonon, phonon Boltzmann transport with three-phonon scattering and randomly sampled four-phonon processes, after a fit of force constants to given forces (8 atoms, 1,326 three-phonon q-points): 3.5 min on 16 vCPUs (AMD EPYC).", "Together these used 17 vCPU-hours."]}}